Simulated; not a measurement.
{"material": "amorphous Al₀.₈Y₀.₂O₁.₅ on GaSb", "family": "amorphous insulators on silicon, germanium and other cubic channels", "design": {"channel": "GaSb", "host": "Al", "guest": "Y", "share": 0.2, "nitrogen": 0}, "what": "one periodic stack of amorphous Al₀.₈Y₀.₂O₁.₅ and GaSb(001), with two interfaces", "formula": "Al56Ga48Y14O117Sb40", "method": "A stack is periodic, with two abrupt interfaces on GaSb(001), and has no native oxide, interlayer, hydrogen or fixed charge. Both of the channel's faces end in Ga. The insulator has just enough extra anions to take the electrons of the faces' cut bonds. The insulator was melted and quenched between the faces by the learned potential PET-MAD, with every mass set to 25 u, under restraints that keep the channel whole, its back bonds free of anions, the anions apart and the film unpolarised. Then r²SCAN relaxed it for up to about eight steps at one k-point, with the channel's inner planes held, and lined up the two sides by the potentials at their atoms. The insulator's edges are medians over 6 cells of the glass alone, which PET-MAD quenched and r²SCAN relaxed. They are from PBE0 with 1/ε∞ of exact exchange, in one snapshot of PET-MAD's zero-point and 300 K vibrations. The channel's edges are HSE06's at r²SCAN's lattice, with the valence edge raised as spin–orbit coupling raises r²SCAN's. The code is our DFT code, but for the channel's lattice and spin–orbit shift and the glass's ε∞, which are VASP's.", "check_against_measurements": {"summary": "This method failed its check, against internal photoemission from one group on 12 channels and photoemission from seven groups on silicon. Between channels, a change in the insulator's conduction edge over the channel's valence edge was 0.68 eV off (root mean square), where 0.5 was allowed and predicting no change gives 0.70. A change of insulator was 0.69 eV off for electrons, against 0.64, and 0.87 for holes, against 0.92. Without silica, both were about twice as far off as predicting no change. Against internal photoemission, the conduction edges of insulators other than silica lay 0.5 eV too low on silicon, on average, and 0.5 eV too high on germanium. Barriers for holes were 0.7 eV too high on average, and Al₂O₃'s and HfO₂'s on silicon 0.9 to 2.3 eV too high. Nine of the alloy channels weren't compared, SiGe among them. The channel's gap, which the barrier for electrons subtracts, is unchecked, as are the density, the permittivity and the bonds.", "properties": {}}, "caveats": ["The potential feels no long-range field, and it sets where the ions near the interface end up, and so the interface's dipole. Melting eight pairs again in r²SCAN moved their mean barriers by up to 0.7 eV, and the standard errors leave that out.", "A stack has a gap if r²SCAN gives it over 0.3 eV at its one k-point. The others are averaged in, and the mean is unsound if they are the majority.", "By our own rule, a cell is partly crystallised if its cations' strongest Bragg peak is over half a perfect crystal's. Glassy ones have 0.15 to 0.4 of it, and some lie between.", "The hybrid's gaps of these glasses can miss those of real films by about 2 eV either way. Silica's is 9.9 eV against a measured 8.9 (Afanas'ev and Stesmans, 2000)."], "against_photoemission": "This very pair wasn't compared. In the check's Al₂O₃ on GaSb, the insulator's conduction edge over the channel's valence edge is within 0.1 eV of one group's measured value, and the barrier for holes is 1.14 eV above what follows from that group's gap of the insulator. This design may miss by another amount.", "this_stack": {"electron_barrier_ev": 1.844, "hole_barrier_ev": 4.532, "r2scan_gap_at_one_k_point_ev": 0.986}, "mean_of_all_stacks": {"electron_barrier_ev": 2.418, "hole_barrier_ev": 3.958, "percent_with_a_gap": 100.0}, "partly_crystallised": false, "strongest_bragg_peak_of_the_cations": 0.123, "mean_atom_of_the_channel_faces": {"bonds_to_insulator_anions": 2.125, "bonds_to_insulator_cations": 0.25, "bonds_along_the_face": 0.0, "share_with_under_four_bonds": 0.062}, "largest_force_left_ev_angstrom": 0.125, "quench_ps": 13.8, "structure_from_learned_potential": {"lattice_angstrom": [[12.272, 0.0, 0.0], [0.0, 12.272, 0.0], [0.0, 0.0, 33.04]], "sites_fractional": [["Ga", 0.9782, 0.0216, 0.4666], ["Ga", 0.2311, 0.219, 0.4651], ["Ga", 0.9564, 0.4979, 0.4637], ["Ga", 0.2556, 0.7839, 0.4672], ["Ga", 0.4676, 0.9812, 0.4654], ["Ga", 0.7625, 0.29, 0.4689], ["Ga", 0.4994, 0.5329, 0.4518], ["Ga", 0.7904, 0.7986, 0.4756], ["Sb", 0.1167, 0.3782, 0.4246], ["Sb", 0.369, 0.1207, 0.4164], ["Sb", 0.1117, 0.8871, 0.421], ["Sb", 0.3524, 0.6412, 0.414], ["Sb", 0.6197, 0.3807, 0.4188], ["Sb", 0.8609, 0.143, 0.4185], ["Sb", 0.6253, 0.8746, 0.4253], ["Sb", 0.8647, 0.6444, 0.4185], ["Ga", 0.0022, 0.2554, 0.3731], ["Ga", 0.2446, 0.9968, 0.3716], ["Ga", 0.0031, 0.7529, 0.3723], ["Ga", 0.2401, 0.4949, 0.3726], ["Ga", 0.4973, 0.2477, 0.3722], ["Ga", 0.7439, 0.9989, 0.3741], ["Ga", 0.5039, 0.7519, 0.3729], ["Ga", 0.7499, 0.5045, 0.372], ["Sb", 0.125, 0.125, 0.325], ["Sb", 0.375, 0.375, 0.325], ["Sb", 0.125, 0.625, 0.325], ["Sb", 0.375, 0.875, 0.325], ["Sb", 0.625, 0.125, 0.325], ["Sb", 0.875, 0.375, 0.325], ["Sb", 0.625, 0.625, 0.325], ["Sb", 0.875, 0.875, 0.325], ["Ga", 0.0, 0.0, 0.2786], ["Ga", 0.25, 0.25, 0.2786], ["Ga", 0.0, 0.5, 0.2786], ["Ga", 0.25, 0.75, 0.2786], ["Ga", 0.5, 0.0, 0.2786], ["Ga", 0.75, 0.25, 0.2786], ["Ga", 0.5, 0.5, 0.2786], ["Ga", 0.75, 0.75, 0.2786], ["Sb", 0.125, 0.375, 0.2321], ["Sb", 0.375, 0.125, 0.2321], ["Sb", 0.125, 0.875, 0.2321], ["Sb", 0.375, 0.625, 0.2321], ["Sb", 0.625, 0.375, 0.2321], ["Sb", 0.875, 0.125, 0.2321], ["Sb", 0.625, 0.875, 0.2321], ["Sb", 0.875, 0.625, 0.2321], ["Ga", 0.0, 0.25, 0.1857], ["Ga", 0.25, 0.0, 0.1857], ["Ga", 0.0, 0.75, 0.1857], ["Ga", 0.25, 0.5, 0.1857], ["Ga", 0.5, 0.25, 0.1857], ["Ga", 0.75, 0.0, 0.1857], ["Ga", 0.5, 0.75, 0.1857], ["Ga", 0.75, 0.5, 0.1857], ["Sb", 0.125, 0.125, 0.1393], ["Sb", 0.375, 0.375, 0.1393], ["Sb", 0.125, 0.625, 0.1393], ["Sb", 0.375, 0.875, 0.1393], ["Sb", 0.625, 0.125, 0.1393], ["Sb", 0.875, 0.375, 0.1393], ["Sb", 0.625, 0.625, 0.1393], ["Sb", 0.875, 0.875, 0.1393], ["Ga", 0.0189, 0.9891, 0.0928], ["Ga", 0.2558, 0.2474, 0.0916], ["Ga", 0.9997, 0.5038, 0.0936], ["Ga", 0.2512, 0.7528, 0.0918], ["Ga", 0.5135, 0.9884, 0.091], ["Ga", 0.754, 0.2475, 0.0916], ["Ga", 0.5052, 0.498, 0.0886], ["Ga", 0.7508, 0.7482, 0.0909], ["Sb", 0.1209, 0.3758, 0.0494], ["Sb", 0.3923, 0.123, 0.0437], ["Sb", 0.134, 0.8709, 0.0405], ["Sb", 0.3742, 0.6305, 0.0425], ["Sb", 0.6414, 0.3746, 0.0384], ["Sb", 0.8996, 0.1272, 0.0516], ["Sb", 0.6263, 0.857, 0.0416], ["Sb", 0.8946, 0.6319, 0.0408], ["Ga", 0.988, 0.2698, 0.0005], ["Ga", 0.2752, 0.9945, 0.996], ["Ga", 0.018, 0.7147, 0.9781], ["Ga", 0.2223, 0.5117, 0.0029], ["Ga", 0.5691, 0.1907, 0.0002], ["Ga", 0.786, 0.9831, 0.0133], ["Ga", 0.4375, 0.7707, 0.9829], ["Ga", 0.8031, 0.4784, 0.9954], ["O", 0.3352, 0.7206, 0.937], ["Al", 0.4573, 0.5954, 0.73], ["Y", 0.6336, 0.4231, 0.7563], ["Al", 0.6505, 0.7188, 0.5586], ["O", 0.9524, 0.9943, 0.7767], ["O", 0.9021, 0.9125, 0.68], ["O", 0.2149, 0.7127, 0.6806], ["Al", 0.0742, 0.1635, 0.6611], ["O", 0.0866, 0.2398, 0.9627], ["O", 0.8348, 0.1386, 0.73], ["O", 0.5429, 0.3957, 0.618], ["O", 0.2793, 0.482, 0.8217], ["O", 0.2012, 0.4788, 0.537], ["Al", 0.5428, 0.2135, 0.8905], ["Al", 0.8466, 0.7733, 0.6959], ["O", 0.5897, 0.5966, 0.5733], ["O", 0.6795, 0.4874, 0.8247], ["O", 0.7577, 0.2067, 0.599], ["O", 0.9831, 0.2022, 0.6259], ["Al", 0.2391, 0.6072, 0.9324], ["O", 0.3637, 0.8828, 0.4871], ["Y", 0.3053, 0.3796, 0.8916], ["O", 0.2933, 0.0822, 0.6031], ["Y", 0.4743, 0.8928, 0.7385], ["O", 0.8611, 0.3704, 0.8508], ["Al", 0.7146, 0.0542, 0.943], ["O", 0.4676, 0.1221, 0.6485], ["O", 0.5424, 0.0589, 0.5014], ["O", 0.3676, 0.6351, 0.5627], ["Al", 0.782, 0.289, 0.5603], ["Al", 0.4762, 0.5591, 0.5416], ["O", 0.3343, 0.1906, 0.7355], ["O", 0.5219, 0.6109, 0.4957], ["O", 0.9503, 0.077, 0.5213], ["O", 0.3524, 0.5689, 0.8878], ["O", 0.4017, 0.2309, 0.8936], ["Al", 0.3051, 0.1434, 0.8658], ["O", 0.6513, 0.795, 0.6065], ["O", 0.8805, 0.5798, 0.5834], ["O", 0.6884, 0.0991, 0.9931], ["O", 0.0586, 0.8412, 0.6406], ["Al", 0.3388, 0.344, 0.7289], ["Y", 0.0654, 0.0109, 0.8372], ["Al", 0.8534, 0.5938, 0.6378], ["Al", 0.5364, 0.9894, 0.8455], ["Al", 0.8989, 0.1018, 0.8917], ["Al", 0.227, 0.6103, 0.5504], ["Al", 0.6101, 0.1301, 0.5371], ["O", 0.6655, 0.258, 0.7759], ["Al", 0.4584, 0.6583, 0.9071], ["Al", 0.2127, 0.763, 0.8007], ["O", 0.9118, 0.7746, 0.7459], ["O", 0.7171, 0.5448, 0.6363], ["Al", 0.1551, 0.4752, 0.7874], ["O", 0.4028, 0.922, 0.9668], ["O", 0.3323, 0.1918, 0.816], ["O", 0.8669, 0.5888, 0.8683], ["Al", 0.239, 0.8285, 0.714], ["O", 0.7375, 0.7551, 0.8963], ["O", 0.9379, 0.7025, 0.9291], ["Al", 0.1703, 0.7553, 0.6292], ["O", 0.0958, 0.8444, 0.8038], ["O", 0.87, 0.5731, 0.7868], ["O", 0.9763, 0.5358, 0.6566], ["O", 0.6185, 0.943, 0.9323], ["O", 0.5709, 0.0532, 0.7222], ["Al", 0.9752, 0.9235, 0.9293], ["O", 0.9501, 0.5751, 0.5147], ["Al", 0.4101, 0.4524, 0.8023], ["Al", 0.7873, 0.8618, 0.8604], ["O", 0.3301, 0.5325, 0.7289], ["O", 0.8335, 0.9712, 0.9571], ["O", 0.1056, 0.8818, 0.7216], ["O", 0.4961, 0.7233, 0.7114], ["O", 0.875, 0.9752, 0.5969], ["Y", 0.2673, 0.8863, 0.8987], ["O", 0.5583, 0.8134, 0.5387], ["O", 0.4864, 0.9796, 0.7955], ["Y", 0.0192, 0.7063, 0.8644], ["O", 0.0622, 0.4037, 0.8169], ["Al", 0.8681, 0.4729, 0.5426], ["Y", 0.3752, 0.8169, 0.5498], ["Al", 0.2503, 0.6096, 0.8512], ["O", 0.654, 0.9082, 0.8532], ["O", 0.1454, 0.6364, 0.5989], ["O", 0.0759, 0.8656, 0.8897], ["O", 0.4624, 0.9525, 0.5869], ["O", 0.2503, 0.8482, 0.6017], ["Al", 0.0239, 0.2926, 0.59], ["Al", 0.4334, 0.0877, 0.5979], ["Al", 0.6476, 0.4817, 0.5969], ["O", 0.2789, 0.7564, 0.8475], ["O", 0.8483, 0.4073, 0.4891], ["O", 0.035, 0.8618, 0.9718], ["Al", 0.01, 0.871, 0.7628], ["O", 0.2947, 0.275, 0.5089], ["O", 0.4669, 0.3975, 0.8457], ["O", 0.1143, 0.136, 0.7827], ["Al", 0.2347, 0.2091, 0.7773], ["O", 0.1501, 0.6043, 0.8903], ["O", 0.5019, 0.7688, 0.8742], ["Al", 0.5156, 0.3855, 0.6708], ["Al", 0.5887, 0.4444, 0.8658], ["O", 0.7711, 0.721, 0.5278], ["O", 0.9285, 0.2521, 0.7786], ["O", 0.7105, 0.8245, 0.7015], ["O", 0.8783, 0.961, 0.8795], ["O", 0.8781, 0.353, 0.975], ["Al", 0.0948, 0.521, 0.6275], ["O", 0.1509, 0.6306, 0.8092], ["O", 0.3724, 0.3567, 0.6763], ["O", 0.6963, 0.0647, 0.6555], ["Al", 0.8269, 0.5001, 0.8307], ["Al", 0.7653, 0.0708, 0.608], ["Al", 0.5849, 0.1409, 0.6779], ["Al", 0.0878, 0.1163, 0.5314], ["Y", 0.9251, 0.5126, 0.726], ["O", 0.5547, 0.1375, 0.938], ["O", 0.1377, 0.0297, 0.649], ["Y", 0.6391, 0.6904, 0.6686], ["O", 0.9646, 0.1718, 0.8531], ["O", 0.1987, 0.2225, 0.89], ["O", 0.1062, 0.5351, 0.7385], ["O", 0.5678, 0.5715, 0.8866], ["Al", 0.192, 0.9817, 0.6014], ["O", 0.2058, 0.494, 0.6608], ["O", 0.1916, 0.2429, 0.6658], ["O", 0.1457, 0.6293, 0.9745], ["O", 0.2313, 0.0401, 0.9447], ["O", 0.6912, 0.7256, 0.7843], ["Al", 0.9713, 0.2984, 0.8265], ["Y", 0.5861, 0.6693, 0.8279], ["O", 0.8528, 0.7399, 0.6408], ["O", 0.8994, 0.8937, 0.4954], ["Al", 0.4878, 0.0054, 0.935], ["O", 0.4519, 0.36, 0.7632], ["O", 0.4334, 0.9913, 0.8858], ["Al", 0.9475, 0.9461, 0.5475], ["O", 0.3313, 0.9325, 0.7005], ["O", 0.4781, 0.4203, 0.5406], ["Y", 0.7547, 0.9964, 0.7114], ["Al", 0.7985, 0.2568, 0.7549], ["Al", 0.2302, 0.3432, 0.5481], ["Y", 0.3082, 0.1014, 0.6767], ["O", 0.2216, 0.7273, 0.5179], ["O", 0.547, 0.5073, 0.7005], ["O", 0.5049, 0.1916, 0.5697], ["O", 0.0197, 0.0632, 0.9179], ["O", 0.6286, 0.332, 0.8955], ["Al", 0.98, 0.1253, 0.7548], ["O", 0.2971, 0.784, 0.7591], ["O", 0.1184, 0.2402, 0.5545], ["O", 0.1279, 0.1117, 0.4806], ["Al", 0.593, 0.9061, 0.5785], ["O", 0.565, 0.1334, 0.8467], ["O", 0.67, 0.0247, 0.5697], ["O", 0.0979, 0.9941, 0.5613], ["Al", 0.9235, 0.8504, 0.6203], ["O", 0.7735, 0.5204, 0.9407], ["O", 0.4895, 0.5672, 0.7829], ["O", 0.2221, 0.3511, 0.7611], ["O", 0.7825, 0.1587, 0.9132], ["O", 0.7127, 0.2257, 0.5184], ["Al", 0.0435, 0.9537, 0.681], ["O", 0.2307, 0.0205, 0.8576], ["O", 0.8752, 0.7894, 0.828], ["O", 0.0319, 0.0943, 0.7049], ["Al", 0.2477, 0.3601, 0.6414], ["Al", 0.8163, 0.6384, 0.9142], ["O", 0.7328, 0.4252, 0.5602], ["O", 0.7986, 0.3904, 0.7343], ["Al", 0.4588, 0.3294, 0.5785], ["Y", 0.8017, 0.3455, 0.9141], ["O", 0.1143, 0.3914, 0.6079], ["O", 0.8121, 0.6281, 0.6986], ["O", 0.956, 0.8055, 0.5679], ["Al", 0.137, 0.1454, 0.9302], ["O", 0.5877, 0.2787, 0.6929], ["O", 0.5449, 0.7248, 0.9466], ["Al", 0.6084, 0.8126, 0.9089], ["Y", 0.5044, 0.1685, 0.7818], ["O", 0.2723, 0.4714, 0.9504], ["Al", 0.2112, 0.5738, 0.7046], ["Al", 0.9044, 0.6847, 0.5473], ["O", 0.319, 0.3341, 0.594], ["Al", 0.8299, 0.7136, 0.7857], ["O", 0.9177, 0.3453, 0.5612]]}, "structure_after_r2scan": {"lattice_angstrom": [[12.272, 0.0, 0.0], [0.0, 12.272, 0.0], [0.0, 0.0, 33.04]], "sites_fractional": [["Ga", 0.9696, 0.0148, 0.4661], ["Ga", 0.2248, 0.2131, 0.4656], ["Ga", 0.9504, 0.4918, 0.4637], ["Ga", 0.2474, 0.778, 0.4669], ["Ga", 0.4598, 0.9732, 0.4654], ["Ga", 0.7544, 0.2853, 0.4688], ["Ga", 0.4966, 0.5329, 0.4519], ["Ga", 0.7829, 0.7904, 0.4746], ["Sb", 0.1117, 0.3736, 0.4257], ["Sb", 0.3649, 0.1175, 0.417], ["Sb", 0.1066, 0.8849, 0.4214], ["Sb", 0.3488, 0.639, 0.4141], ["Sb", 0.6143, 0.3794, 0.419], ["Sb", 0.8563, 0.1406, 0.419], ["Sb", 0.6209, 0.8723, 0.4257], ["Sb", 0.8623, 0.6408, 0.4185], ["Ga", 0.9991, 0.2523, 0.3731], ["Ga", 0.2417, 0.9946, 0.3715], ["Ga", 0.0011, 0.7508, 0.372], ["Ga", 0.2365, 0.491, 0.3727], ["Ga", 0.4936, 0.2444, 0.3721], ["Ga", 0.7413, 0.9967, 0.374], ["Ga", 0.5023, 0.7498, 0.3727], ["Ga", 0.7465, 0.5016, 0.3719], ["Sb", 0.125, 0.125, 0.325], ["Sb", 0.375, 0.375, 0.325], ["Sb", 0.125, 0.625, 0.325], ["Sb", 0.375, 0.875, 0.325], ["Sb", 0.625, 0.125, 0.325], ["Sb", 0.875, 0.375, 0.325], ["Sb", 0.625, 0.625, 0.325], ["Sb", 0.875, 0.875, 0.325], ["Ga", 0.0, 0.0, 0.2786], ["Ga", 0.25, 0.25, 0.2786], ["Ga", 0.0, 0.5, 0.2786], ["Ga", 0.25, 0.75, 0.2786], ["Ga", 0.5, 0.0, 0.2786], ["Ga", 0.75, 0.25, 0.2786], ["Ga", 0.5, 0.5, 0.2786], ["Ga", 0.75, 0.75, 0.2786], ["Sb", 0.125, 0.375, 0.2321], ["Sb", 0.375, 0.125, 0.2321], ["Sb", 0.125, 0.875, 0.2321], ["Sb", 0.375, 0.625, 0.2321], ["Sb", 0.625, 0.375, 0.2321], ["Sb", 0.875, 0.125, 0.2321], ["Sb", 0.625, 0.875, 0.2321], ["Sb", 0.875, 0.625, 0.2321], ["Ga", 0.0, 0.25, 0.1857], ["Ga", 0.25, 0.0, 0.1857], ["Ga", 0.0, 0.75, 0.1857], ["Ga", 0.25, 0.5, 0.1857], ["Ga", 0.5, 0.25, 0.1857], ["Ga", 0.75, 0.0, 0.1857], ["Ga", 0.5, 0.75, 0.1857], ["Ga", 0.75, 0.5, 0.1857], ["Sb", 0.125, 0.125, 0.1393], ["Sb", 0.375, 0.375, 0.1393], ["Sb", 0.125, 0.625, 0.1393], ["Sb", 0.375, 0.875, 0.1393], ["Sb", 0.625, 0.125, 0.1393], ["Sb", 0.875, 0.375, 0.1393], ["Sb", 0.625, 0.625, 0.1393], ["Sb", 0.875, 0.875, 0.1393], ["Ga", 0.0207, 0.9866, 0.0933], ["Ga", 0.2564, 0.2467, 0.0916], ["Ga", 0.9994, 0.5036, 0.0937], ["Ga", 0.253, 0.752, 0.0925], ["Ga", 0.5116, 0.988, 0.0909], ["Ga", 0.7543, 0.2453, 0.0918], ["Ga", 0.5055, 0.4968, 0.0883], ["Ga", 0.7518, 0.7451, 0.0903], ["Sb", 0.1179, 0.3719, 0.0499], ["Sb", 0.3855, 0.1175, 0.0429], ["Sb", 0.1296, 0.86, 0.0423], ["Sb", 0.3723, 0.6267, 0.0423], ["Sb", 0.637, 0.3666, 0.038], ["Sb", 0.8976, 0.1218, 0.052], ["Sb", 0.6223, 0.8529, 0.0413], ["Sb", 0.8907, 0.6251, 0.04], ["Ga", 0.9843, 0.2645, 0.0014], ["Ga", 0.2667, 0.9846, 0.997], ["Ga", 0.0132, 0.7073, 0.9779], ["Ga", 0.2195, 0.508, 0.0037], ["Ga", 0.563, 0.1821, 0.0012], ["Ga", 0.7824, 0.9794, 0.0135], ["Ga", 0.4344, 0.7627, 0.9821], ["Ga", 0.7971, 0.4685, 0.9959], ["O", 0.3298, 0.7135, 0.9361], ["Al", 0.4472, 0.5837, 0.7286], ["Y", 0.6202, 0.4059, 0.7537], ["Al", 0.6392, 0.7092, 0.5566], ["O", 0.9415, 0.9825, 0.7775], ["O", 0.8906, 0.9024, 0.6799], ["O", 0.2017, 0.7033, 0.6801], ["Al", 0.0636, 0.1526, 0.6612], ["O", 0.0873, 0.2268, 0.9664], ["O", 0.8232, 0.1238, 0.7311], ["O", 0.5322, 0.3853, 0.6173], ["O", 0.2692, 0.4716, 0.8207], ["O", 0.1902, 0.4692, 0.5378], ["Al", 0.5315, 0.2004, 0.8906], ["Al", 0.8359, 0.7621, 0.6957], ["O", 0.5779, 0.5891, 0.5747], ["O", 0.67, 0.473, 0.8236], ["O", 0.7476, 0.1995, 0.5995], ["O", 0.9731, 0.191, 0.6258], ["Al", 0.2341, 0.5996, 0.932], ["O", 0.3538, 0.8769, 0.4876], ["Y", 0.298, 0.3725, 0.8931], ["O", 0.2832, 0.0712, 0.6026], ["Y", 0.4625, 0.8793, 0.7382], ["O", 0.8518, 0.3597, 0.8509], ["Al", 0.7061, 0.0454, 0.943], ["O", 0.4566, 0.1122, 0.6481], ["O", 0.5287, 0.0484, 0.5037], ["O", 0.3574, 0.6259, 0.5626], ["Al", 0.7717, 0.281, 0.5603], ["Al", 0.4667, 0.5509, 0.5417], ["O", 0.3214, 0.1754, 0.735], ["O", 0.519, 0.6053, 0.4973], ["O", 0.9419, 0.0695, 0.521], ["O", 0.3451, 0.5602, 0.8869], ["O", 0.39, 0.2187, 0.8932], ["Al", 0.2883, 0.1417, 0.8648], ["O", 0.6417, 0.7869, 0.6049], ["O", 0.8694, 0.5713, 0.5832], ["O", 0.6823, 0.0927, 0.9932], ["O", 0.0471, 0.8322, 0.64], ["Al", 0.3276, 0.3262, 0.728], ["Y", 0.055, 0.9982, 0.8373], ["Al", 0.843, 0.5839, 0.6376], ["Al", 0.5263, 0.9742, 0.846], ["Al", 0.8898, 0.0941, 0.891], ["Al", 0.2169, 0.6018, 0.5497], ["Al", 0.6004, 0.1234, 0.5369], ["O", 0.6535, 0.2426, 0.7757], ["Al", 0.4532, 0.6491, 0.9054], ["Al", 0.2028, 0.7522, 0.8003], ["O", 0.9019, 0.7645, 0.7455], ["O", 0.7067, 0.5345, 0.6364], ["Al", 0.1452, 0.4656, 0.7863], ["O", 0.3966, 0.9135, 0.9695], ["O", 0.3192, 0.1837, 0.8151], ["O", 0.8537, 0.5784, 0.8674], ["Al", 0.2275, 0.8183, 0.7136], ["O", 0.7344, 0.7472, 0.8969], ["O", 0.9337, 0.6818, 0.9292], ["Al", 0.1583, 0.7459, 0.6285], ["O", 0.0883, 0.8357, 0.8029], ["O", 0.8603, 0.5628, 0.7863], ["O", 0.9667, 0.5262, 0.6561], ["O", 0.6128, 0.9316, 0.934], ["O", 0.5584, 0.0424, 0.7219], ["Al", 0.9642, 0.9194, 0.9293], ["O", 0.9428, 0.5672, 0.5151], ["Al", 0.3988, 0.4391, 0.801], ["Al", 0.7817, 0.8513, 0.8602], ["O", 0.318, 0.5274, 0.7289], ["O", 0.8275, 0.9654, 0.9571], ["O", 0.0946, 0.8724, 0.7212], ["O", 0.4876, 0.7116, 0.7106], ["O", 0.8643, 0.9672, 0.5968], ["Y", 0.2567, 0.8781, 0.8989], ["O", 0.5484, 0.806, 0.5374], ["O", 0.4788, 0.9646, 0.7956], ["Y", 0.01, 0.6939, 0.8658], ["O", 0.0502, 0.394, 0.8151], ["Al", 0.8588, 0.4647, 0.5421], ["Y", 0.3656, 0.8079, 0.5491], ["Al", 0.2416, 0.5989, 0.8504], ["O", 0.6485, 0.9008, 0.8556], ["O", 0.1351, 0.6268, 0.5985], ["O", 0.0661, 0.8571, 0.8885], ["O", 0.4536, 0.9422, 0.5874], ["O", 0.24, 0.8388, 0.6018], ["Al", 0.0129, 0.2817, 0.5897], ["Al", 0.4234, 0.0779, 0.5972], ["Al", 0.637, 0.4725, 0.5967], ["O", 0.2688, 0.7462, 0.8472], ["O", 0.8415, 0.4011, 0.4893], ["O", 0.0244, 0.8524, 0.9692], ["Al", 0.0, 0.8607, 0.7626], ["O", 0.2885, 0.2639, 0.5106], ["O", 0.4565, 0.3862, 0.8446], ["O", 0.1028, 0.1235, 0.7826], ["Al", 0.2216, 0.1977, 0.7764], ["O", 0.1434, 0.5925, 0.8902], ["O", 0.5007, 0.7538, 0.8709], ["Al", 0.5032, 0.3741, 0.6696], ["Al", 0.579, 0.4301, 0.8648], ["O", 0.7614, 0.7119, 0.5269], ["O", 0.9178, 0.2392, 0.7785], ["O", 0.6994, 0.8131, 0.7008], ["O", 0.8712, 0.9528, 0.8793], ["O", 0.8743, 0.3445, 0.9746], ["Al", 0.0847, 0.5109, 0.6266], ["O", 0.141, 0.6201, 0.8087], ["O", 0.3607, 0.3451, 0.676], ["O", 0.6856, 0.0562, 0.6554], ["Al", 0.8171, 0.4881, 0.8298], ["Al", 0.7553, 0.0633, 0.6079], ["Al", 0.5731, 0.1307, 0.6777], ["Al", 0.0798, 0.1069, 0.5307], ["Y", 0.9142, 0.5006, 0.7255], ["O", 0.5452, 0.1256, 0.9379], ["O", 0.1274, 0.0195, 0.6488], ["Y", 0.6282, 0.6833, 0.6659], ["O", 0.9566, 0.1622, 0.8526], ["O", 0.1861, 0.2191, 0.8909], ["O", 0.0952, 0.5237, 0.7376], ["O", 0.5604, 0.5566, 0.8865], ["Al", 0.1812, 0.9716, 0.6009], ["O", 0.1961, 0.4843, 0.66], ["O", 0.1805, 0.2327, 0.6664], ["O", 0.1421, 0.6219, 0.9746], ["O", 0.2225, 0.0287, 0.9452], ["O", 0.6844, 0.7204, 0.7855], ["Al", 0.9611, 0.2882, 0.8259], ["Y", 0.5795, 0.65, 0.8262], ["O", 0.8425, 0.7302, 0.6407], ["O", 0.8907, 0.8861, 0.4954], ["Al", 0.4813, 0.9919, 0.9363], ["O", 0.4392, 0.3451, 0.7624], ["O", 0.43, 0.9663, 0.8875], ["Al", 0.9375, 0.9376, 0.5469], ["O", 0.3205, 0.9213, 0.7], ["O", 0.4683, 0.4125, 0.5403], ["Y", 0.7413, 0.9844, 0.711], ["Al", 0.7877, 0.2432, 0.7554], ["Al", 0.2195, 0.3334, 0.5481], ["Y", 0.297, 0.0887, 0.6757], ["O", 0.2131, 0.7185, 0.5173], ["O", 0.5342, 0.4942, 0.6993], ["O", 0.4947, 0.1832, 0.5699], ["O", 0.0105, 0.0576, 0.9179], ["O", 0.6172, 0.3188, 0.8952], ["Al", 0.9683, 0.1125, 0.755], ["O", 0.287, 0.7749, 0.7587], ["O", 0.1079, 0.2309, 0.5544], ["O", 0.1226, 0.1044, 0.4806], ["Al", 0.5839, 0.8984, 0.5767], ["O", 0.5507, 0.1193, 0.8468], ["O", 0.6605, 0.0181, 0.5696], ["O", 0.088, 0.9843, 0.5609], ["Al", 0.9114, 0.8416, 0.6199], ["O", 0.7644, 0.5096, 0.9413], ["O", 0.4815, 0.5518, 0.7811], ["O", 0.2118, 0.3396, 0.76], ["O", 0.7739, 0.1499, 0.9132], ["O", 0.7033, 0.2182, 0.5183], ["Al", 0.032, 0.9432, 0.6804], ["O", 0.2214, 0.0152, 0.859], ["O", 0.8704, 0.7797, 0.8278], ["O", 0.0205, 0.0834, 0.7048], ["Al", 0.2355, 0.3496, 0.6411], ["Al", 0.8079, 0.6263, 0.9143], ["O", 0.7227, 0.417, 0.5601], ["O", 0.7879, 0.3773, 0.7351], ["Al", 0.447, 0.3202, 0.5775], ["Y", 0.7912, 0.3367, 0.9146], ["O", 0.1031, 0.3793, 0.6087], ["O", 0.8029, 0.6172, 0.6982], ["O", 0.9445, 0.7972, 0.5678], ["Al", 0.1294, 0.1359, 0.9311], ["O", 0.5752, 0.2687, 0.6931], ["O", 0.5379, 0.7186, 0.9443], ["Al", 0.6032, 0.806, 0.9062], ["Y", 0.493, 0.1536, 0.782], ["O", 0.2699, 0.4652, 0.9511], ["Al", 0.2, 0.5641, 0.7037], ["Al", 0.8942, 0.676, 0.5469], ["O", 0.3082, 0.3247, 0.5941], ["Al", 0.8227, 0.7037, 0.7859], ["O", 0.9071, 0.3369, 0.5616]]}, "definitions": "The barrier for holes is the channel's valence edge less the insulator's, and that for electrons is the insulator's conduction edge less the channel's. By our own rule, the glass's valence edge passes over one filled level for every 20 anions, which in oxides usually puts it 0.2 to 0.7 eV under the highest, and with nitrogen can put it further. Its conduction edge passes over up to as many empty levels that are spread over fewer than ten atoms.", "run_times": ["r²SCAN and HSE06 on the channel's crystal in our DFT code (8 atoms): 64 s on 16 vCPUs (AMD EPYC).", "melt, quench and vibrations of the glass with PET-MAD, 6 runs (115 atoms): 1,023 to 2,769 s each on 4 vCPUs (AMD EPYC, Intel Xeon).", "r²SCAN relaxation of the glass in our DFT code, 6 runs (115 atoms): 111 to 410 s each on 16 vCPUs (AMD EPYC, Intel Xeon).", "levels of the glass in our DFT code, once with HSE06 and twice with dielectric-dependent PBE0, 6 runs (115 atoms): 162 to 197 s each on 16 vCPUs (AMD EPYC).", "melt and quench of the insulator on the channel with PET-MAD, 10 runs (275 atoms): 1,035 to 1,740 s each on 16 vCPUs (AMD EPYC, Intel Xeon).", "r²SCAN relaxation of the stack in our DFT code, 10 runs (275 atoms): 276 to 1,028 s each on 16 vCPUs (AMD EPYC, Intel Xeon)."]}